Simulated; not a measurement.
{"material": "amorphous Ta₄₀Zr₄₀Ge₂₀ oxide", "nominal_atomic_percent": {"Ge": 6.25, "O": 68.75, "Ta": 12.5, "Zr": 12.5}, "how_its_cells_were_made": "The learned potential PET-MAD-S 1.6 cooled 6 melts of about 96 atoms (starting temperature 3900 to 4500 K) at 85 to 98 K/ps, with its pressure corrected to DFT's, to 45% of their starting temperature, and then to 300 K in a few ps. VASP, in r²SCAN+rVV10 without spin, then relaxed each glass's atoms and volume at 0 K. Springs kept the hot anions from pairing. So fast a quench leaves more disorder than a real glass has, and the composition may really crystallise or unmix.", "cells": 6, "density": {"method": "The volume that VASP's r²SCAN+rVV10 gave after the learned potential's quench.", "known_error": "It was 4% from the measured density (root mean square) in 45 oxide glasses and dense films.", "g_per_cm3": 6.28}, "thermal_conductivity": {"method": "Calculated by the harmonic theory of Allen and Feldman, in r²SCAN+rVV10 without spin, by our plane-wave PAW DFT code. That relaxed each cell's atoms again at its volume, to 0.003 eV/Å, and found its force constants by perturbation theory, at 500 eV and Γ. They were interpolated to 4×4×4 wavevectors, with the long-ranged forces of the Born charges. A mode's diffusivity sums its couplings to the others by the heat flux, and we gave that sum's delta function a Gaussian's standard deviation of 1.1 to 1.2 meV, which is four spacings of the lower half of the modes. The modes have Bose–Einstein statistics, and the structure is frozen at every temperature. Anharmonicity, the long free paths of sound waves, any electrons' heat and a film's interfaces are left out.", "known_error": "It usually reads low, and it failed its check on films. For about 55 bulk oxide glasses at room temperature, it gave a median 0.8 of the measured value, and 0.65 to 1.1 for eight in ten. About a quarter of those were measured as diffusivities, which we multiplied by our own heat capacities. For 19 oxide and nitride films the median was 0.8 too, but that range was 0.5 to 1.6, and it predicted the changes between one laboratory's films no better than assuming none. In–Zn and In–Ga–Zn oxides read 0.45 to 0.75, and no oxide of Hf or Zr could be checked. Other temperatures are nearly unchecked, and the cold values can be much lower still, as Si₃N₄'s was at 100 K.", "numerical_tests": "In tests on three to fourteen oxide cells each, other k-points, a higher cutoff or HSE06 moved the value at 300 K by under 2%. Twice the atoms moved Al₂O₃'s by 2%, and SiO₂'s by −1 ± 8%. VASP's force constants, with our own sum, agreed within 3% in two cells.", "cautions": ["Some of these results are doubtful; see the notes after them."], "at_300_k_w_per_m_k": 0.786, "its_standard_error_over_the_cells": 0.02, "by_cell_at_300_k_w_per_m_k": {"1": 0.763, "2": 0.807, "3": 0.723, "4": 0.802, "5": 0.777, "6": 0.843}, "thermal_diffusivity_at_300_k_mm2_per_s": 0.338, "by_temperature_w_per_m_k": {"100 K": 0.397, "150 K": 0.545, "200 K": 0.651, "250 K": 0.729, "300 K": 0.786, "400 K": 0.86, "500 K": 0.902, "600 K": 0.929}, "notes_on_the_results": {"cautions": ["In cells 1, 2 and 6, some interpolated modes away from Γ are imaginary, and are left out."]}}, "minimum_thermal_conductivity": {"method": "Cahill and Pohl's formula, for comparison, with the speeds of sound from Voigt's averages of VASP's r²SCAN+rVV10 elastic constants. For those a learned potential proposed how the ions follow a strain.", "known_error": "For about 75 oxides and nitrides, the value at 300 K was a median 1.0 times the measured one, and 0.7 to 1.6 for eight in ten. Such cells' Young's moduli average about a fifth under the measured ones, so the speeds are probably a tenth low.", "longitudinal_and_transverse_speeds_km_per_s": [4.52, 2.49], "at_300_k_w_per_m_k": 0.87, "at_high_temperature_w_per_m_k": 0.95}, "thermodynamics": {"method": "Our harmonic sums over the same r²SCAN+rVV10 modes of our DFT code, at constant volume.", "known_error": "They weren't checked against measurements. They leave out anharmonicity, expansion, the glass transition and the configurational entropy.", "heat_capacity_j_per_g_k": {"100 K": 0.153, "150 K": 0.231, "200 K": 0.291, "250 K": 0.336, "300 K": 0.371, "400 K": 0.416, "500 K": 0.442, "600 K": 0.459}, "vibrational_entropy_at_300_k_j_per_k_and_mole_of_atoms": 19.4, "zero_point_energy_mev_per_atom": 72.1}, "vibrations": {"method": "Our sums over the same harmonic r²SCAN+rVV10 modes and Allen–Feldman diffusivities of our DFT code, with the cells pooled. A participation ratio is 1 where all atoms share a mode's energy equally.", "known_error": "They weren't checked against measurements. In four cells of various glasses, VASP's wavenumbers agreed within about 5 cm⁻¹ (root mean square). So small a cell describes the lowest band poorly, and overstates a localised mode's participation ratio.", "columns": ["per cent of the modes", "their mean diffusivity in mm²/s", "per cent of the conductivity at 300 K", "their mean participation ratio at Γ", "per cent of the infrared intensity at Γ, by the Born charges of every cell"], "by_wavenumber_per_cm": {"0 to 100": [8.8, 0.579, 20.4, 0.26, 0.8], "100 to 200": [17.7, 0.383, 26.1, 0.36, 4.4], "200 to 300": [17.5, 0.323, 20.2, 0.41, 13.6], "300 to 400": [14.1, 0.283, 12.7, 0.38, 18.2], "400 to 500": [12.2, 0.234, 7.9, 0.29, 16.6], "500 to 600": [8.9, 0.23, 4.8, 0.22, 15.7], "600 to 700": [6.9, 0.265, 3.5, 0.2, 12.7], "700 to 800": [6.1, 0.275, 2.5, 0.21, 10.1], "800 to 900": [5.2, 0.246, 1.5, 0.18, 5.2], "900 to 1000": [2.6, 0.154, 0.4, 0.1, 2.7], "1000 to 1100": [0.1, 0.042, 0.0, 0.05, 0.0]}}, "dielectric_response": {"method": "Perturbation theory in r²SCAN+rVV10 by our DFT code, on a shifted 2×2×2 mesh, with the ions' part from the harmonic modes at Γ. One soft mode can dominate that part in a cell, so these are medians over every cell.", "known_error": "These weren't themselves checked against measurements. In 356 oxide cells both constants were a median 2% above those of a method in VASP, whose static constant erred by about 25% against measured oxides. That one was 1.6 to 1.8 times too high for five of nine films with much La or Zr, and only 0.4 to 0.6 of the four highest measured constants, those of Nb₂O₅, SrTa₂O₆, LaLuO₃ and a bismuth borate.", "electronic_dielectric_constant": 4.23, "static_dielectric_constant": 17.9, "mean_born_charges_e": {"Ge": 3.82, "O": -2.38, "Ta": 5.88, "Zr": 5.29}}, "run_times": ["r²SCAN+rVV10 relaxation, perturbation theory with a field and Allen–Feldman sums in our DFT code, 6 runs (96 atoms): 470 to 565 s each on 16 vCPUs (AMD EPYC)."]}